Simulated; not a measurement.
{"formula": "InIrSe3", "space_group": "R-3", "property": "relaxed structure and formation energy", "method": {"name": "r²SCAN", "program": "dft", "known_error": "On compounds other than oxides and halides in our tests, it missed measured formation enthalpies by 0.06 eV per atom and volumes by 1.6% on average. Its competing phases and elements may have used any of our builds. Put on one zero, their energies agreed within 0.13 meV per atom in nine of ten, but about one magnetic run in fifty ended in another state."}, "notes": ["A learned potential took the relaxation's first steps, and DFT finished it. No distortion of lower symmetry was looked for, except any that an order of spins or orbitals brings, so the crystal may be unstable against one.", "The values with spin–orbit coupling rest on a further run, with no atom moved. All the others leave it out.", "The hull is built from a list of measured and predicted phases of these elements, in the same method. Most of those were relaxed by a learned potential and then loosely by DFT, which in a few left the potential's cell as it was.", "In our tests the cohesive energies of 22 transition metals missed by 0.4 eV per atom on average, and a compound carries its elements' errors in proportion.", "Our list of phases has no other structure of this formula, so none was compared."], "values": {"formation_energy_eV_per_atom": -0.477, "energy_above_hull_meV_per_atom": 56, "cohesive_energy_eV_per_atom": 3.9, "band_gap_eV": 0.73, "gap_is_direct": false, "least_direct_gap_eV": 0.79, "density_g_per_cm3": 8.06, "volume_Å3_per_atom": 22.42, "magnetic_order": "none", "formation_energy_with_spin_orbit_eV_per_atom": -0.477, "band_gap_with_spin_orbit_eV": 0.74, "least_direct_gap_with_spin_orbit_eV": 0.78, "dimensions_of_bonding": 3, "is_polar": false, "nearest_neighbours_Å": {"Ir–Se": 2.5, "In–Se": 2.67}, "neighbours": {"In": "6 Se (3 at 2.67 and 3 at 2.98 Å)", "Ir": "6 Se (3 at 2.50 and 3 at 2.51 Å) [IrSe₆ octahedron, angles 80 to 98°]", "Se": "2 Ir at 2.50 and 2.51 Å and 2 In at 2.67 and 2.98 Å"}, "shortest_distances_of_other_pairs_Å": {"In–Ir": 3.82, "Ir–Ir": 3.83}, "lowest_mixture_of_other_formulas": [{"formula": "In2Se3", "space_group": "P6_1", "share_of_atoms": 0.5, "formation_energy_eV_per_atom": -0.692, "structure_is_from": "the Materials Project"}, {"formula": "IrSe2", "space_group": "Pnma", "share_of_atoms": 0.45, "formation_energy_eV_per_atom": -0.416, "structure_is_from": "the Materials Project"}, {"formula": "Ir", "share_of_atoms": 0.05}], "energy_above_that_mixture_meV_per_atom": 56}, "structure": {"cell": {"a": 6.605, "c": 17.804}, "sites": [["In", "6c", 0, 0, 0.128], ["Ir", "6c", 0, 0, 0.3423], ["Se", "18f", 0.0219, 0.3922, 0.9212]], "relaxed_in": "r²SCAN", "before_relaxation": {"source": "a calculated one from the Alexandria database", "space_group": "R-3", "cell": {"a": 6.659, "c": 18.041}, "sites": [["In", "6c", 0, 0, 0.127], ["Ir", "6c", 0, 0, 0.3425], ["Se", "18f", 0.0219, 0.3956, 0.9216]]}}, "notes_on_the_results": {"notes": ["Through its 6 Se, In shares a face with 1 Ir, edges with 3 In, and corners with 9 Ir. Through its 6 Se, Ir shares a face with 1 In, edges with 3 Ir, and corners with 9 In.", "The formation energy is relative to tetragonal In, fcc Ir and trigonal Se.", "No moments survive from a start with parallel spins.", "The band gap is indirect, from a point near k = (0.34, 0.09, 1.08) to a point near k = (0.16, 0.26, 1.04). At their nearest, the two edges' k-points lie 0.20 Å⁻¹ apart. The least direct gap lies at a point near k = (0.2, 0.24, 0.98). Here k is in the reciprocal axes of the conventional cell.", "At its size, the gap in r²SCAN is typically 20 to 40% too narrow, by our tests, and can be under half the real one."]}, "run_times": {"relaxation_and_ground_state": ["The learned potential PET-MAD, first guess at the structure, which DFT may not use (10 atoms): 23 s on 4 vCPUs (AMD EPYC).", "r²SCAN single point, 3 runs (10 atoms): from 14 s (50 k-points, spin-polarised) to 26 s (6×6×6 k-mesh) on 4 vCPUs (Intel Xeon), summing to 55 s.", "r²SCAN relaxation (10 atoms, 98 k-points, 7 steps): 10 s on 16 vCPUs (AMD EPYC).", "r²SCAN single point with band energies (10 atoms, 100 k-points, bands at 92 k-points): 13 s on 16 vCPUs (Intel Xeon).", "r²SCAN single point with band energies, 2 runs (10 atoms, 100 k-points): 21 s (bands at 45 k-points) and 26 s (bands at 34 k-points) on 4 vCPUs (Intel Xeon).", "r²SCAN+SOC single point with band energies (10 atoms, 4×4×4 k-mesh, bands at 11 k-points): 12 s on 16 vCPUs (Intel Xeon).", "Together these used 18 vCPU-minutes."]}}